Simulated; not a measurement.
{"formula": "Rb2InPuO6", "space_group": "Fm-3m", "property": "magnetic ground state among collinear orders", "method": {"name": "r²SCAN", "program": "dft", "known_error": "On compounds of Ce, Yb and the actinides in our tests, it told rightly whether a magnet has a net moment or is an antiferromagnet in 29 of 41, and gave moments to 30 of 43 that have no magnetic order."}, "notes": ["The moments are spins alone, and a site's is that within a sphere whose radius is about 0.4 of its atom's shortest bond.", "The values with spin–orbit coupling rest on a further run, with no atom moved and the spins started along c. All the others leave it out. A small change in an actinide's spin doesn't show that the coupling matters little.", "A partly filled 5f shell has several states in r²SCAN, and a calculation can end in one that is up to 0.1 eV per atom above the lowest, with another gap and another ranking of the magnetic orders.", "The moments on plutonium are the spins alone, without the orbital moment, which opposes the spin and is usually as large or larger. The real moments on plutonium, and their order, may be quite different, or they may vanish.", "r²SCAN puts the filled 5f levels of plutonium too high and the empty ones too low, so the real gap may be much wider than r²SCAN's, as it was by 1.5 to 2 eV in our tests of three dioxides.", "With spin–orbit coupling a gap in r²SCAN is usually too narrow, so it needn't be nearer the real one than the gap without."], "caution": "Some of these results are doubtful; see the notes after them.", "values": {"magnetic_order": "antiferromagnetic", "kind_of_order_is_decided_in_this_method": true, "net_moment_μB_per_formula_unit": 0.0, "site_moments_μB": {"Pu": [1.19, -1.19], "O": [0.05, -0.05]}, "with_spin_orbit": {"sizes_of_spin_moments_μB": {"Pu": 1.1}}, "without_it_on_the_same_k_points": {"sizes_of_spin_moments_μB": {"Pu": 1.19}}, "list_of_orders": [{"order": "the ground state's order (spins opposed in 2/3 of the Pu–Pu pairs at 5.95 Å)", "energy_meV_per_magnetic_atom": -7.2}, {"order": "spins opposed in half of the Pu–Pu pairs at 5.95 Å", "energy_meV_per_magnetic_atom": -5.0}, {"order": "parallel spins", "energy_meV_per_magnetic_atom": 0}, {"order": "no moments", "energy_meV_per_magnetic_atom": 712}]}, "structure": {"cell": {"a": 8.41}, "sites": [["Rb", "8c", 0.25, 0.25, 0.25], ["In", "4a", 0, 0, 0], ["Pu", "4b", 0.5, 0.5, 0.5], ["O", "24e", 0.2607, 0, 0]], "relaxed_in": "r²SCAN", "starting_structure": "a calculated one from the Alexandria database"}, "ground_state": {"method": "r²SCAN", "program": "dft", "energy_above_hull_meV_per_atom": 31}, "notes_on_the_results": {"notes": ["By their coarse meshes of k-points, the list's energies can be several meV off.", "Spins are opposed in 2/3 of the Pu–Pu pairs at 5.95 Å and in none at 8.41 Å. The spins form alternating (100) layers, 4.2 Å apart.", "This is the lowest state found from four collinear starts. The list's distances and energies, per Pu, are from rougher runs with fewer k-points, on the structure relaxed from parallel spins. With the full k-points, and relaxed only where that promised a gain, this state lies 7.0 meV per Pu below parallel spins. Relaxing this order promised next to no gain, so its structure is the one to which the parallel start relaxed. In the list, the state at +712 is a metal."]}}